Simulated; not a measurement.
{"formula": "Pd8BiP2", "space_group": "C2/m", "property": "electric field gradients and quadrupole couplings", "method": {"name": "r²SCAN", "program": "dft", "known_error": "In our tests on 74 crystals, 83 quadrupole couplings of various elements lay typically 10% from the measured ones, and within 25% four times in five, though small ones can be far off."}, "notes": ["The gradients are for atoms at rest. Vzz is the tensor's principal value of largest size. A coupling is the size of eQVzz/h, for the isotope's tabulated quadrupole moment Q (Stone, IAEA, INDC(NDS)-0833, 2021, and for Bi arXiv:2503.19488). A site's number counts its element's sites in the structure's order. The gradients are calculated with harder PAW data than usual, which can change the gradients at elements other than Bi by about a tenth.", "Spin–orbit coupling is left out, which can move the gradients at and beside Bi. In our tests it moved some heavy elements' by next to nothing, and Bi's in Bi₂Se₃ by over half."], "caution": "Some of these results are doubtful; see the notes after them.", "values": {"sites": {"Pd1": {"Vzz_1e21_V_per_m2": null}, "Pd2": {"Vzz_1e21_V_per_m2": null}, "Pd3": {"Vzz_1e21_V_per_m2": null}, "Bi": {"Vzz_1e21_V_per_m2": 25.9, "asymmetry": 0.26, "Vzz_axis": "at 90° to its shortest bond (to Pd)", "isotope": "209Bi", "quadrupole_coupling_size_MHz": 265, "highest_NQR_line_MHz": 43.9}, "P": {"Vzz_1e21_V_per_m2": -1.69, "asymmetry": 0.17}}}, "structure": {"cell": {"a": 7.406, "b": 10.892, "c": 4.443, "beta": 104.02}, "sites": [["Pd", "4g", 0, 0.254, 0], ["Pd", "4i", 0.3888, 0, 0.198], ["Pd", "8j", 0.1967, 0.1349, 0.5944], ["Bi", "2a", 0, 0, 0], ["P", "4h", 0, 0.3226, 0.5]], "relaxed_in": "r²SCAN", "starting_structure": "a calculated one from the Alexandria database"}, "ground_state": {"method": "r²SCAN", "program": "dft", "energy_above_hull_meV_per_atom": 18, "magnetic_order": "none"}, "notes_on_the_results": {"notes": ["In 10²¹ V/m², Vzz comes out as −4.14 (asymmetry 0.02) at Pd1, −6.22 (asymmetry 0.38) at Pd2 and +2.5 (asymmetry 0.54) at Pd3. That isn't given as a value, since it's what is left of large parts that cancel, on which our codes have disagreed.", "By Löwdin's projections, Bi's p orbital along the axis of Vzz holds 1.04 electrons, and the two across it 1.11 each on average. These counts move charge from anions to cations, so they compare only between sites with like neighbours, and to about 0.03 electron. In our tests an imbalance of under 0.2 electron followed the gradient poorly.", "At P, a coarser mesh of k-points may change the gradient by up to a quarter, or by 0.04 × 10²¹ V/m² where it is small."]}, "run_times": {"this_property": ["r²SCAN single point with electric field gradients, 2 runs (11 atoms, 800 eV cutoff): 30 s (588 k-points) and 49 s (1,134 k-points) on 16 vCPUs (AMD EPYC).", "r²SCAN single point (11 atoms, 588 k-points): 13 s on 16 vCPUs (AMD EPYC).", "Together these used 25 vCPU-minutes."]}}